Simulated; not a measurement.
{"material": "amorphous Hf₇₆Ta₁₇Zr₇ oxide", "family": "amorphous high-κ oxides", "design": {"base": "Hf", "second": "Zr", "second_percent": 7, "third": "Ta", "third_percent": 17, "fourth": null, "fourth_percent": 0, "nitrogen": 0}, "nominal_atomic_percent": {"Hf": 24.64, "O": 67.59, "Ta": 5.51, "Zr": 2.27}, "method": "The learned potential PET-MAD-S 1.6 cooled 6 melts of about 101 atoms (starting temperature 4100 to 4500 K) at 90 to 99 K/ps, with its pressure corrected to DFT's, to 45% of their starting temperature, and then to 300 K in a few ps. r²SCAN+rVV10 then relaxed each glass's atoms and volume at 0 K. Springs kept the hot anions from pairing. So fast a quench leaves more disorder than a real glass has, and the composition may really crystallise or unmix. VASP then calculated the cells in r²SCAN+rVV10 at one k-point, without spin. A cell counts as relaxed if no force is over 0.15 eV/Å. A learned potential proposes how the ions follow a strain or a field, and directions in which it slides are pinned. That can leave one cell's modulus a fifth too high. The moduli are Voigt's averages, an upper bound. Neighbours are counted within 1.32 times the cation's usual distance to its three nearest anions, and their means are over the cations. The mean bond length averages each kind of bond's median. The formation energy is from the elements' crystals and molecules, whose runs had their own cutoff and k-meshes, with no correction. The electrons' responses are plain r²SCAN's. The spectrum is of independent electrons on a finer mesh, with the empty bands raised by HSE06's shift. Tauc's line is fitted where α is 30,000 to 200,000 per cm, and no gap is given where it ends well below the cells' lowest transitions. The index is at 633 nm, from ε∞ in a finite field, with that spectrum's dispersion.", "check_against_measurements": {"summary": "Against measurements on dense films and bulk glasses of oxides and oxynitrides, this method's mean error, and its root-mean-square error in a change, were: density 1% low and 5% (45 cases); Young's modulus 18% low and 21% (29 cases); index 1% high and 3% (34 cases); dielectric constant κ 3% low and 37% (76 cases); Tauc gap 13% low and 23% (31 cases, and 1 with no value). Over amorphous materials of all sorts, they were 1% high and 2% for 50 bond lengths, and 1% high and 13% for 53 coordination numbers. No formation energy or thermal conductivity was compared.", "properties": {"density": {"bar": "met", "least_change_taken_as_resolved": "12%"}, "Young's modulus": {"bar": "missed, with an error in a change of 21% (23% among films), against a bar of 11% and 64% for predicting no change", "least_change_taken_as_resolved": "26%"}, "refractive index": {"bar": "missed, with an error in a change of 4.1% among films, against a bar of 3.5% and 19% for predicting no change", "least_change_taken_as_resolved": "7%"}, "dielectric constant κ": {"bar": "missed, with an error in a change of 37% (45% among films), against a bar of 15% and 90% for predicting no change", "least_change_taken_as_resolved": "57%"}, "Tauc gap": {"bar": "missed, with an error in a change of 23%, against a bar of 9% and 39% for predicting no change", "least_change_taken_as_resolved": "26%"}, "mean bond length": {"bar": "missed, with an error in a change of 2.7% among films, against a bar of 2% and 22% for predicting no change", "least_change_taken_as_resolved": "4%"}, "mean coordination number": {"bar": "missed, with an error in a change of 13% (15% among films), against a bar of 10% and 69% for predicting no change", "least_change_taken_as_resolved": "17%"}}}, "density_g_per_cm3": {"mean": 9.021, "standard_error": 0.102, "cells": 6}, "youngs_modulus_gpa": {"mean": 142.889, "standard_error": 8.665, "cells": 4}, "refractive_index": {"mean": 2.117, "standard_error": 0.005, "cells": 4}, "static_dielectric_constant": {"mean": 19.594, "standard_error": 1.225, "cells": 4}, "tauc_gap_ev": {"mean": 5.089, "standard_error": 0.049, "cells": 4}, "mean_coordination": {"mean": 6.378, "standard_error": 0.043, "cells": 6}, "mean_bond_length_angstrom": {"mean": 2.087, "standard_error": 0.001, "cells": 6}, "formation_energy_ev_per_atom": {"mean": -3.597, "standard_error": 0.008, "cells": 6}, "reuss_lower_bound_on_youngs_modulus_gpa": 127.874, "neighbours": {"Hf": {"O": {"number": 6.477, "median_distance_angstrom": 2.104}}, "O": {"Hf": {"number": 2.359, "median_distance_angstrom": 2.104}, "Ta": {"number": 0.496, "median_distance_angstrom": 1.989}, "Zr": {"number": 0.2, "median_distance_angstrom": 2.131}}, "Ta": {"O": {"number": 5.971, "median_distance_angstrom": 1.989}}, "Zr": {"O": {"number": 6.308, "median_distance_angstrom": 2.131}}}, "spectrum": {"note": "Near and below the gap it includes the defect states that so fast a quench leaves.", "photon_energy_ev": [4.1, 4.6, 5.1, 5.6, 6.1, 6.6, 7.1, 7.6, 8.1], "epsilon_2": [0.0, 0.0, 0.032, 0.405, 1.397, 2.716, 3.986, 4.813, 5.36]}, "notes_on_the_results": {"remarks": ["Cell 1 gave no elastic constants. They came out unstable, which this method's noise can cause.", "Cell 6 gave no elastic constants. They came out unstable, which this method's noise can cause.", "HSE06's highest filled and lowest empty levels at Γ, which may be a defect's, lie 5.08, 4.97, 5.30, 4.94 eV apart in the cells. It puts the six levels on each side of the gap 1.10 eV further apart, on average, than r²SCAN does.", "Tauc's line is fitted to the cells' mean r²SCAN spectrum of independent electrons, raised by that much, where α is 30,000 to 200,000 cm⁻¹. α first reaches 10,000 cm⁻¹ at 5.30 eV and 100,000 cm⁻¹ at 5.90 eV.", "The cells' own indices are 2.128, 2.116, 2.103, 2.122, and those cells' mean density is 9.009 g/cm³."]}, "run_times": ["melt and quench on the learned potential PET-MAD-S 1.6 (with VASP's single points, to correct its pressure), 6 runs (98 to 102 atoms): 3,714 to 7,162 s each on 4 vCPUs (AMD EPYC, Intel Xeon).", "r²SCAN+rVV10 relaxation in VASP, 6 runs (98 to 102 atoms): 309 to 627 s each on 16 vCPUs (AMD EPYC, Intel Xeon).", "r²SCAN response to a field in VASP, 4 runs (98 to 102 atoms): 1,405 to 1,991 s each on 16 vCPUs (AMD EPYC).", "r²SCAN+rVV10 force constants in VASP, 4 runs (98 to 102 atoms): 580 to 1,027 s each on 16 vCPUs (AMD EPYC).", "r²SCAN+rVV10 elastic constants in VASP, with no result, 2 runs: 1,242 to 1,286 s each on 16 vCPUs (AMD EPYC).", "HSE06 levels in VASP, 4 runs (98 to 102 atoms): 283 to 346 s each on 16 vCPUs (AMD EPYC, Intel Xeon).", "r²SCAN optical spectrum in VASP, 4 runs (98 to 102 atoms): 587 to 921 s each on 16 vCPUs (AMD EPYC).", "r²SCAN+rVV10 elastic constants in VASP, 4 runs (98 to 102 atoms): 834 to 1,784 s each on 16 vCPUs (AMD EPYC)."]}